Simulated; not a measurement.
{"material": "GaN with Lu on 41.7% of the cation sites, stress-free", "series": ["GaN with 20 X on cation sites, in a cell of 48 formula units, stress-free: the element X changes", "GaN with n Lu on cation sites, in a cell of 48 formula units, stress-free: the number n changes"], "method": "Plane-wave PAW DFT in our DFT code, with static nuclei, in a neutral periodic cell of 48 formula units, Ga28Lu20N48. Structures were searched with the learned potential PET-MAD, which also proposed the steps, and relaxed on r²SCAN+rVV10's forces at the k-point (¼, ¼, ¼). Values in r²SCAN, PBEsol and LDA are each relaxed again in that functional, on its own lattice, and HSE06's are single points on the r²SCAN+rVV10 structures. Energies, gaps and charges are taken on four k-points that include Γ, after a search for lower electronic states, which also tries spin in the main method, and in the others if the gap is narrow. A gap is between the last filled and the first empty level there, a defect's included. The smooth cutoff is centred at 570 eV, or 510 eV in HSE06. The cell's size and c/a are free, and it keeps its hexagonal shape. The cations are in one fixed quasi-random arrangement. Coordinations are Hoppe's effective ones, with their weighted bond lengths. The dopants' and vacancies' sites aren't searched again in the reversed state, so it can differ in energy. Uniform reversal is a climbing elastic band on which the columns of atoms along c are held in step. The atoms are otherwise free. A barrier is its top over the starting state. That top wasn't tested for a second unstable direction, so a lower way may lie beside it. The polarisation is half the charge that a reversal moves along c, by Berry phases. Those phases, and the images' and the reversed state's energies, are at (¼, ¼, ¼). The steepest slope is the field along c at which the band's own path would run downhill throughout. Nothing is relaxed in a field, so it only estimates the intrinsic coercive field. Real films switch by nuclei and moving walls, at lower fields. The free path holds no atoms, and its barrier depends on the cell's size. It was searched with PET-MAD, on which its way between the saddles rests. The other methods have only the saddle that is highest in the main one.", "known_errors": ["The checks against measurements give mean differences, for r²SCAN+rVV10 unless another method is named. Our marks were set beforehand. A value's is in brackets, and changes between compositions or stresses have to be within 50% of their size, with 80% going the right way.", "The polarisation, against the remanent one of AlScN, AlBN, AlYN, AlGdN, GaScN and ZnMgO films: 7% off on 15 values (mark 10%); the changes are 37% off; 6 of 6 go the right way. This met our marks.", "The steepest slope of a uniform reversal's energy against its polarisation, in stress-free cells, against alloy films' coercive fields: 4.0 times as large on 9 values (mark 50%). This missed our marks. In clamped AlScN it's 6 times. Films switch by nuclei and moving walls.", "That slope's relative changes, against those of coercive fields: the changes are 39% off; 12 of 14 go the right way. This met our marks.", "Barriers have no measured values. Other dopants weren't checked, nor the effects of vacancies.", "VASP's r²SCAN+rVV10 differs by 1% on 6 barriers (of 228 meV per formula unit on average).", "In undoped crystals, on 24 barriers (of 409 meV per formula unit on average), the differences from the RPA are 3% for r²SCAN+rVV10, 4% for r²SCAN, 8% for PBEsol, 4% for LDA and 2% for HSE06.", "The free path is searched twice, the second time harder, and the lower sound one is kept. ", "Our DFT code warns that the Berry phases' mesh is coarse, but 2×2×4 k-points changed 7 polarisations by 0.2% at most.", "Another quasi-random arrangement of the dopants changed 12 uniform barriers by 4% on average, and 19 meV per formula unit at most."], "starting_state": {"r²SCAN+rVV10": {"a_A": 3.405, "c_A": 5.282, "c_over_a": 1.551, "mean_u": 0.3901, "least_and_most_buckling_of_a_column_A": [0.38, 0.72], "volume_per_cation_site_A3": 26.52, "by_element": {"Ga": {"coordination": 3.9, "bond_A": 1.976, "bader_charge_e": 1.62}, "Lu": {"coordination": 4.0, "bond_A": 2.17, "bader_charge_e": 1.93}, "N": {"coordination": 3.7, "bond_A": 2.034, "bader_charge_e": -1.75}}}, "gap_eV": {"r²SCAN+rVV10": 2.4, "HSE06": 3.2}}, "uniform_reversal": {"by the layered hexagonal structure": {"motion": "Each buckled layer flattens, and buckles the other way.", "barrier_meV_per_formula_unit": {"r²SCAN+rVV10": 177.1, "r²SCAN": 186.6, "PBEsol": 161.5, "LDA": 163.9, "HSE06": 185.2}, "polarisation_uC_per_cm2": {"r²SCAN+rVV10": 106.1, "r²SCAN": 106.4, "PBEsol": 106.6, "LDA": 108.4}, "steepest_slope_as_a_field_there_and_back_MV_per_cm": {"r²SCAN+rVV10": [17.3, 18.8], "r²SCAN": [17.9, 19.6], "PBEsol": [16.0, 17.4], "LDA": [16.4, 17.7]}, "reversed_state's_energy_meV_per_formula_unit": {"r²SCAN+rVV10": -4.6, "r²SCAN": -4.0, "PBEsol": -4.0, "LDA": -4.6}, "r²SCAN+rVV10": {"anions'_mean_travel_against_the_cations_A": 1.157, "effective_charge_of_an_anion_over_that_travel_e": -3.04, "images": {"charge_switched_uC_per_cm2": [0.0, 6.2, 14.4, 27.1, 46.5, 74.1, 106.8, 139.3, 166.4, 185.5, 197.8, 206.0, 212.2], "energy_meV_per_formula_unit": [0.0, 6.8, 27.7, 63.8, 111.2, 156.9, 176.4, 157.2, 111.8, 63.3, 24.9, 2.6, -4.6], "largest_force_left_eV_per_A": 0.07}}, "top": {"r²SCAN+rVV10": {"a_A": 3.571, "c_A": 4.67, "c_over_a": 1.308, "mean_u": 0.5004, "least_and_most_buckling_of_a_column_A": [-0.01, 0.01], "volume_per_cation_site_A3": 25.78, "by_element": {"Ga": {"coordination": 3.9, "bond_A": 2.006, "bader_charge_e": 1.63}, "Lu": {"coordination": 4.7, "bond_A": 2.218, "bader_charge_e": 1.96}, "N": {"coordination": 3.9, "bond_A": 2.078, "bader_charge_e": -1.76}}}, "gap_eV": {"r²SCAN+rVV10": 1.48, "HSE06": 2.27}}}}, "lowest_free_path_found": {"search": "PET-MAD relaxed 10 paths, towards 1 reversed state. The one that was kept, by its r²SCAN+rVV10 top, began as the route by the layered hexagonal structure, taken by single columns. It has 16 high summits in PET-MAD, of which r²SCAN+rVV10 refined 1.", "barrier_meV_per_formula_unit": {"r²SCAN+rVV10": 68.1, "r²SCAN": 66.2, "PBEsol": 64.5, "LDA": 68.0, "HSE06": 62.8}, "r²SCAN+rVV10": {"barrier_eV_per_cell": 3.27, "barrier_over_the_lowest_uniform_one": 0.38, "columns_at_the_top": {"under a fifth of the way": 4, "on their way": 1, "over four fifths of the way": 19}}, "top": {"r²SCAN+rVV10": {"a_A": 3.436, "c_A": 5.223, "c_over_a": 1.52, "mean_u": 0.5627, "least_and_most_buckling_of_a_column_A": [-0.68, 0.66], "volume_per_cation_site_A3": 26.7, "by_element": {"Ga": {"coordination": 3.9, "bond_A": 1.971, "bader_charge_e": 1.62}, "Lu": {"coordination": 4.0, "bond_A": 2.179, "bader_charge_e": 1.95}, "N": {"coordination": 3.7, "bond_A": 2.032, "bader_charge_e": -1.75}}}, "gap_eV": {"r²SCAN+rVV10": 1.89, "HSE06": 2.65}}}, "changes": {"from": "GaN, stress-free", "the barrier to uniform reversal by the layered hexagonal structure, in meV per formula unit": {"r²SCAN+rVV10": -313.1, "r²SCAN": -308.8, "PBEsol": -306.6, "LDA": -323.1, "HSE06": -304.5, "methods_agree_on_the_sign": "yes"}, "the barrier on the lowest free path found, in meV per formula unit": {"r²SCAN+rVV10": -58.1, "r²SCAN": -53.8, "PBEsol": -54.0, "LDA": -58.6, "HSE06": -53.6, "methods_agree_on_the_sign": "yes"}, "the polarisation that reverses by the layered hexagonal structure, in μC/cm²": {"r²SCAN+rVV10": -28.1, "r²SCAN": -27.1, "PBEsol": -27.1, "LDA": -28.2, "methods_agree_on_the_sign": "yes"}}, "r²SCAN+rVV10_structure_at_the_top_by_the_layered_hexagonal_structure": {"cell_A": [[10.712, 0.0, 0.0], [0.0, 12.369, 0.0], [0.0, 0.0, 9.34]], "fractional_positions": {"Ga": "0.9972 0.0115 0.9660; 0.1608 0.2434 0.9693; 0.9911 0.0028 0.4762; 0.1615 0.2495 0.4755; 0.9949 0.1715 0.7150; 0.1548 0.4118 0.7184; 0.9940 0.6675 0.2198; 0.1276 0.9106 0.2259; 0.9900 0.4974 0.4751; 0.9920 0.6653 0.7187; 0.1619 0.9277 0.7191; 0.3444 0.1749 0.2245; 0.4964 0.4144 0.2262; 0.5095 0.2510 0.4787; 0.5031 0.7452 0.9646; 0.5167 0.9199 0.2232; 0.5055 0.9154 0.7237; 0.8349 0.2501 0.9734; 0.6782 0.9995 0.4905; 0.8353 0.2497 0.4753; 0.6788 0.1670 0.7229; 0.8353 0.4139 0.7165; 0.6656 0.4979 0.9702; 0.8319 0.9050 0.2276; 0.6736 0.4973 0.4748; 0.8333 0.7448 0.4803; 0.6757 0.6638 0.7192; 0.8438 0.9181 0.7168", "Lu": "0.0036 0.1573 0.2291; 0.1591 0.4077 0.2260; 0.9925 0.4935 0.9598; 0.1561 0.7640 0.9697; 0.1485 0.7568 0.4730; 0.3349 0.9996 0.9857; 0.5081 0.2510 0.9763; 0.3380 0.0074 0.4572; 0.3296 0.1711 0.7199; 0.5151 0.4170 0.7178; 0.3308 0.4938 0.9707; 0.3324 0.6729 0.2219; 0.3293 0.4922 0.4743; 0.5118 0.7564 0.4821; 0.3304 0.6719 0.7243; 0.6789 0.9956 0.9575; 0.6696 0.1586 0.2366; 0.8239 0.4172 0.2286; 0.8316 0.7514 0.9577; 0.6657 0.6650 0.2210", "N": "0.9755 0.9885 0.2291; 0.1827 0.2340 0.2359; 0.9948 0.1652 0.4791; 0.1454 0.4107 0.4693; 0.0058 0.0075 0.7148; 0.1481 0.2554 0.7098; 0.9972 0.1704 0.9661; 0.1596 0.3973 0.9748; 0.9933 0.5152 0.2208; 0.1469 0.7520 0.2222; 0.9835 0.6553 0.4888; 0.1510 0.9333 0.4407; 0.9973 0.4964 0.7162; 0.1521 0.7687 0.7206; 0.9986 0.6643 0.9515; 0.1497 0.9376 0.0049; 0.3759 0.0166 0.2218; 0.4972 0.2579 0.2264; 0.3395 0.1847 0.4782; 0.5152 0.4113 0.4784; 0.3264 0.9909 0.7222; 0.5205 0.2418 0.7268; 0.3221 0.1753 0.9673; 0.5112 0.4230 0.9662; 0.3379 0.4932 0.2239; 0.5012 0.7674 0.2256; 0.3282 0.6708 0.4731; 0.5193 0.9298 0.4981; 0.3182 0.4914 0.7213; 0.5164 0.7453 0.7200; 0.3368 0.6743 0.9710; 0.5066 0.8997 0.9488; 0.6788 0.9808 0.2290; 0.8375 0.2482 0.2326; 0.6728 0.1652 0.4791; 0.8323 0.4126 0.4776; 0.6801 0.0054 0.7191; 0.8351 0.2518 0.7159; 0.6858 0.1677 0.9781; 0.8169 0.4078 0.9686; 0.6464 0.4928 0.2286; 0.8439 0.7514 0.2243; 0.6806 0.6577 0.4703; 0.8371 0.9119 0.4940; 0.6887 0.5075 0.7174; 0.8313 0.7500 0.7153; 0.6565 0.6564 0.9703; 0.8569 0.9218 0.9518"}}, "run_times": ["one route's r²SCAN+rVV10 relaxations and elastic bands in our DFT code, with starts and steps from PET-MAD (96 atoms): 1,369 s on 4 vCPUs (AMD EPYC).", "a search for paths with PET-MAD, and its r²SCAN+rVV10 saddles in our DFT code, 2 runs (96 atoms): 1,706 to 3,515 s each on 16 vCPUs (AMD EPYC).", "r²SCAN+rVV10 single points in our DFT code, with a search for lower electronic states and Bader charges (96 atoms): 434 s on 16 vCPUs (AMD EPYC).", "the phases, bands and saddle relaxed again in r²SCAN, in our DFT code, with steps from PET-MAD (96 atoms): 1,021 s on 8 vCPUs (Intel Xeon).", "r²SCAN single points in our DFT code, with a search for lower electronic states (96 atoms): 98 s on 16 vCPUs (AMD EPYC).", "the phases, bands and saddle relaxed again in PBEsol, in our DFT code, with steps from PET-MAD (96 atoms): 760 s on 8 vCPUs (AMD EPYC).", "PBEsol single points in our DFT code, with a search for lower electronic states (96 atoms): 88 s on 16 vCPUs (AMD EPYC).", "the phases, bands and saddle relaxed again in LDA, in our DFT code, with steps from PET-MAD (96 atoms): 773 s on 8 vCPUs (AMD EPYC).", "LDA single points in our DFT code, with a search for lower electronic states (96 atoms): 114 s on 16 vCPUs (Intel Xeon).", "HSE06 single points in our DFT code, with a search for lower electronic states (96 atoms): 63 s on one H200.", "r²SCAN+rVV10 single points in our DFT code, with a search for lower electronic states and Berry phases (96 atoms): 117 s on 16 vCPUs (AMD EPYC).", "r²SCAN single points in our DFT code, with a search for lower electronic states and Berry phases (96 atoms): 195 s on 16 vCPUs (AMD EPYC).", "PBEsol single points in our DFT code, with a search for lower electronic states and Berry phases (96 atoms): 137 s on 16 vCPUs (AMD EPYC).", "LDA single points in our DFT code, with a search for lower electronic states and Berry phases (96 atoms): 109 s on 16 vCPUs (AMD EPYC)."]}